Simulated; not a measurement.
{"step": "SiH4* → SiH3* + H*", "covered_by": "Si*, 24 in the cell, or 15.2 a nm²", "face": "MnP-type RhSi(011)", "about": "Part of a network of reactions for the thermal atomic layer deposition of RhSi on itself. The slab was cut from the crystal at rev-vdW-DF2's lattice (a = 5.570, b = 3.107, c = 6.393 Å), and is 7.0 Å thick, with its lowest 50% of atoms held and Si outermost. In rev-vdW-DF2 it had the lowest surface energy of 38 endings of 9 low-index faces that aren't polar, each in its smallest cell, at chemical potentials midway between those of the film's equilibria with its two neighbouring solids. In rev-vdW-DF2's tests of this slab with Cl, CO and an adatom, a finer k-mesh than the energies' moved an energy of adsorption by up to 0.02 eV (1.2%), and more held layers by 0.05 eV (3.8%), where the percentages are of those energies' mean size. The film is taken to be this form of the crystal, though it may grow in another, or be amorphous.", "method": "Plane-wave PAW DFT in our DFT code. rev-vdW-DF2 made the structures and vibrations, from starts that learned potentials proposed, and r²SCAN+rVV10, optB88-vdW and RPBE are single points on those structures. optB88-vdW is close kin to rev-vdW-DF2, so their agreement shows little. RPBE has no dispersion, so it binds large fragments too weakly, to the slab and to each other. A star marks what is adsorbed. Energies are electronic, with no zero-point energy unless they say so. PET-MAD ran with D3 dispersion. The slab is Rh48Si48, with its lowest 48 atoms held, in a cell of 1.58 nm² by 27.5 Å, with a dipole correction. Its k-mesh is 2×2 shifted for structures and 2×2 shifted for energies, which are extrapolated from a Gaussian smearing of 0.2 eV. Each energy had a search for lower electronic states. rev-vdW-DF2's also tested for a magnet, and the other methods have spin only where it found one. In a bond or a structure the slab's atoms are marked (s) and the layer's (l), and z is from the slab's highest atom under the layer alone. Atoms count as bonded within 1.22 times the sum of their covalent radii plus 0.1 Å, and hollows of different stacking aren't told apart. Wavenumbers are with the slab held still, so by the reduced mass the stretch of a bond to one of its atoms is too low, by up to about half where that atom is much the lighter. The layer is held still too, so the stretch of a heavy atom's bond to one of its light atoms can be several times too low. The layer serves as the surface. Its atoms stay near their places in the lowest arrangement found in which all touch the slab, and none of the slab's moves by over about 1.8 Å. Each energy is taken against that layer alone. Whatever the equation names is added to the whole layer. Whether such a layer would form, or last at a process's temperature, isn't tested here. Each reactant and product is at its lowest found, in a cell of its own with the whole layer. But SiH4* was sought by landing the free molecule, so a lower form may lie behind a barrier. A path may pass through such a form, and the values still count from the given one.", "the_layer_alone_in_rev-vdW-DF2": {"copies_by_their_bonds": {"Si to 2 Rh and 1 Si": 8, "Si to 1 Si": 7, "Si to 1 Rh and 1 Si": 5, "Si to 1 Rh and 2 Si": 4}, "contacts_of_bonding_length_between_copies": {"Si–Si": 34}}, "search": "The learned potential PET-MAD began 18 scans and 40 guesses with the bonds half made, and refined the lowest. DFT tried 2 of its lowest paths, and a lower one may exist. Moves between sites are taken to be faster than the step.", "known_errors": ["Against 15 barriers of small molecules on Ru, Rh, Ir and NiAl, derived from measurements (three are those of functionals that match molecular beams, one of them RPBE), the mean absolute error was 0.41 eV (46% of the mean size) in rev-vdW-DF2, 0.50 (55%) in r²SCAN+rVV10, 0.35 (39%) in optB88-vdW and 0.16 (18%) in RPBE. On average rev-vdW-DF2 put the 7 from the gas 0.56 eV (77%) too low, the 5 splittings on the surface 0.29 eV (31%) too low and the 3 recombinations 0.28 eV (22%) too high. In rev-vdW-DF2, 29 differences between them of over 0.2 eV (0.87 on average) were 58% off, and 86% had the right sign. So rev-vdW-DF2 missed our pass mark (0.2 eV and 25%, with differences under 50% off and 85% right in sign). RPBE met it. Trends between faces are barely tested. No measured case had a halogen, a precursor or a large ligand, or was on Mo or a silicide.", "That check is of clean faces. Among spectators only two values were checked, water's binding among O on Ru and CO's barrier to burning among O on Rh (with 0.44 of a layer, against the measured 0.5), and the mean absolute error was 0.18 eV (20% of the mean size) in rev-vdW-DF2, 0.33 (37%) in r²SCAN+rVV10, 0.18 (21%) in optB88-vdW and 0.27 (30%) in RPBE. These are too few for a pass.", "A lower arrangement may exist. A fragment that is no step's reactant has seldom had such a start.", "Of 161 random states and tops on covered faces, a search twice as long from another seed found one lower by over 0.1 eV for 29 (18%), by 1.12 eV at most, and only a higher one for 25. It found one for 1 of the 2 that had none.", "In 14 random cases with no spin in the narrower cells, VASP's r²SCAN+rVV10 gave the saddles' heights over their two ends within 0.008 eV of this program's on average (1.0% of their mean size), and 0.04 eV at worst."], "outcome": "The top is a saddle that was converged on DFT's forces, with a negative curvature along its mode. DFT relaxations from its two sides gave the structures before and after it. Those could stop at 0.05 eV/Å, so either may be a shelf and no true minimum.", "top_above_the_reactants_eV": {"covered": {"rev-vdW-DF2": 0.69, "r²SCAN+rVV10": 0.6, "optB88-vdW": 0.77, "RPBE": 0.81, "range": "0.21 eV, 29% of their mean size (0.17 eV without RPBE)"}, "clean": {"rev-vdW-DF2": 0.09, "r²SCAN+rVV10": 0.12, "optB88-vdW": 0.05, "RPBE": 0.05}}, "top_above_the_free_molecule_eV": {"covered": {"rev-vdW-DF2": 0.39, "r²SCAN+rVV10": 0.33, "optB88-vdW": 0.42, "RPBE": 0.96, "range": "0.63 eV, 120% of their mean size (0.09 eV without RPBE)", "signs": "agree"}, "clean": {"rev-vdW-DF2": -0.33, "r²SCAN+rVV10": -0.38, "optB88-vdW": -0.32, "RPBE": 0.19}}, "top_above_the_products_eV": {"covered": {"rev-vdW-DF2": 1.61, "r²SCAN+rVV10": 1.71, "optB88-vdW": 1.6, "RPBE": 1.87, "range": "0.27 eV, 16% of their mean size (0.11 eV without RPBE)"}, "clean": {"rev-vdW-DF2": 1.1, "r²SCAN+rVV10": 1.25, "optB88-vdW": 1.02, "RPBE": 1.0}}, "reaction_energy_eV": {"covered": {"rev-vdW-DF2": -0.92, "r²SCAN+rVV10": -1.1, "optB88-vdW": -0.84, "RPBE": -1.06, "range": "0.26 eV, 27% of their mean size (0.26 eV without RPBE)", "signs": "agree"}, "clean": {"rev-vdW-DF2": -1.01, "r²SCAN+rVV10": -1.13, "optB88-vdW": -0.97, "RPBE": -0.95}}, "rise_of_the_top_from_the_clean_face_eV": {"rev-vdW-DF2": 0.72, "r²SCAN+rVV10": 0.71, "optB88-vdW": 0.74, "RPBE": 0.77, "range": "0.06 eV, 8% of their mean size (0.03 eV without RPBE)", "signs": "agree"}, "rates": {"about": "By transition-state theory, at kT/h over the highest in free energy of the top and the two sides, with no tunnelling, diffusion or count of equivalent paths. Where two fragments meet, a constant is per site, and is to be multiplied by both coverages. The adsorbate's atoms vibrate harmonically on a rigid slab, with imaginary modes and those under 50 cm⁻¹ raised to that, which understates the entropy of what is loosely bound. They leave out the layer's own vibrations and the entropy of its arrangements.", "°C": [200, 300, 400], "forward": {"rev-vdW-DF2_zero_point_change_to_the_top_eV": -0.05, "rev-vdW-DF2_prefactor_over_the_top_at_300_°C_per_s": "6.7e+10", "log10_rate_constant_per_s": {"rev-vdW-DF2": [4.1, 5.3, 6.1], "r²SCAN+rVV10": [5.0, 6.0, 6.7], "optB88-vdW": [3.3, 4.6, 5.5], "RPBE": [2.8, 4.2, 5.2], "range": [2.2, 1.8, 1.5], "range_without_RPBE": [1.7, 1.4, 1.2]}}, "backward": {"rev-vdW-DF2_zero_point_change_to_the_top_eV": -0.05, "rev-vdW-DF2_prefactor_over_the_top_at_300_°C_per_s": "1.2e+12", "log10_rate_constant_per_s": {"rev-vdW-DF2": [-4.6, -1.7, 0.4], "r²SCAN+rVV10": [-5.6, -2.5, -0.3], "optB88-vdW": [-4.5, -1.6, 0.4], "RPBE": [-7.3, -3.9, -1.6], "range": [2.8, 2.3, 2.0], "range_without_RPBE": [1.1, 0.9, 0.7]}}, "from_the_gas": {"about": "Of an ideal gas that is trapped at every collision, and then either leaves or takes this step, on 15 sites a nm².", "collisions_per_site_and_s_at_10_Pa": [14000.0, 13000.0, 12000.0], "log10_chance_per_collision": {"rev-vdW-DF2": [-6.8, -6.0, -5.4], "r²SCAN+rVV10": [-6.1, -5.5, -4.9], "optB88-vdW": [-7.1, -6.3, -5.6], "RPBE": [-12.9, -11.0, -9.7], "range": [6.8, 5.5, 4.8], "range_without_RPBE": [1.0, 0.8, 0.7]}}}, "in_rev-vdW-DF2": {"apart": {"SiH4*": "no bond to the slab", "H*": "H to 1 Si", "SiH3*": "Si to 1 Si"}, "along_the_path": {"before": {"eV_against_the_top_on_the_structures_mesh": -0.63, "parting_Si1–H4_Å": 1.49, "bonded": "no bond to the slab"}, "top": {"eV_against_the_top_on_the_structures_mesh": 0.0, "parting_Si1–H4_Å": 1.71, "bonded": "Si to 1 Si; H to 1 Si"}, "after": {"eV_against_the_top_on_the_structures_mesh": -0.73, "parting_Si1–H4_Å": 2.86, "bonded": "Si to 1 Si; H to 1 Si"}}, "at_the_top": {"bonds_to_the_slab_Å": {"Si1–Si(l)": [2.63], "H4–Si(l)": [1.75]}, "own_bonds_Å": {"Si1–H2": 1.51, "Si1–H3": 1.49, "Si1–H4": 1.71, "Si1–H5": 1.5}, "bader_charge_e": -0.2, "bader_charges_e": {"Si1": 2.29, "H2": -0.64, "H3": -0.64, "H4": -0.57, "H5": -0.64}, "work_function_eV": {"the_layer_alone": 4.76, "with_it": 4.7}, "wavenumbers_cm-1": "291i 83 130 195 360 469 677 795 849 862 945 1150 2046 2091 2142", "structure_Å": "Si1 0.00 0.00 4.17; H2 -1.14 -0.91 4.56; H3 -0.44 1.41 4.37; H4 -0.43 -0.33 2.55; H5 1.08 -0.37 5.14; Si(l) 1.89 0.57 2.43; Si(l) -1.45 -0.02 1.16"}}, "notes": ["SiH4* is bound differently on the clean face (Si to 1 Rh; H to 1 Rh), so the two faces' values are of unlike states.", "SiH4* is taken as it lands from the gas, with no full bond from its Si to the slab. A form with one may be much lower, and may be the one in which it lands on another face.", "The two faces' tops are bound in unlike ways, so their difference includes a change of path.", "In RPBE the reactant lies above the free molecule at this structure, so barriers and rates from that state mean little there."], "doubts": ["Some of these results are doubtful; see the notes after them."], "notes_on_the_results": {"doubts": ["In rev-vdW-DF2 1 of 5 starts of SiH3* on the clean face didn't stay as they were. The lowest of those became SiH2* + H*, 0.12 eV below the given state, which may be short-lived."]}, "run_times": ["a search for a fragment's layers with the learned potential PET-MAD (132 atoms): 6,828 s on 16 vCPUs (AMD EPYC).", "anneals by molecular dynamics, and relaxations with a learned potential, and not DFT (120 atoms): 67 s on one shared H100.", "relaxations with a learned potential, and not DFT (120 atoms): 1 s on one shared H100.", "rev-vdW-DF2 relaxation of a slab in our DFT code, 4 runs (120 atoms): 104 to 154 s each on 16 vCPUs (AMD EPYC).", "rev-vdW-DF2 single point on a slab in our DFT code, with a search for lower electronic states, 4 runs (120 to 125 atoms): 88 to 606 s each on 16 vCPUs (AMD EPYC, Intel Xeon).", "a search for a fragment's poses with the learned potential PET-MAD (125 atoms): 266 s on 16 vCPUs (AMD EPYC).", "a search for a step's saddles with the learned potential PET-MAD (125 atoms): 1,772 s on 16 vCPUs (AMD EPYC).", "rev-vdW-DF2 search for a saddle and its ends in our DFT code, with the learned potential PET-MAD choosing the steps (125 atoms): 2,393 s on 16 vCPUs (Intel Xeon).", "r²SCAN+rVV10 single point on a slab in our DFT code, with a search for lower electronic states, 2 runs (120 to 125 atoms): 208 to 364 s each on 16 vCPUs (AMD EPYC, Intel Xeon).", "optB88-vdW single point on a slab in our DFT code, with a search for lower electronic states, 2 runs (120 to 125 atoms): 60 to 79 s each on 16 vCPUs (AMD EPYC, Intel Xeon).", "RPBE single point on a slab in our DFT code, with a search for lower electronic states, 2 runs (120 to 125 atoms): 33 to 37 s each on 16 vCPUs (AMD EPYC).", "rev-vdW-DF2 force constants of an adsorbate by finite differences in our DFT code (125 atoms): 564 s on 16 vCPUs (AMD EPYC)."]}